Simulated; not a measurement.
{"formula": "Cs2RbNp2O7", "space_group": "P-1", "property": "relaxed structure and formation energy", "method": {"name": "r²SCAN+U (U = 1 eV on Np)", "program": "dft", "known_error": "On 18 oxides and halides of Np and Pu in our tests, each left out of the fit of its elements' energies, it missed measured formation enthalpies by 0.04 eV per atom on average, but, partly against estimated enthalpies, it put some halides 0.05 to 0.27 too low."}, "notes": ["A learned potential took the relaxation's first steps, and DFT finished it. No distortion of lower symmetry was looked for, except any that an order of spins or orbitals brings, so the crystal may be unstable against one.", "The values with spin–orbit coupling rest on a further run, with no atom moved and the spins started along c. All the others leave it out.", "The hull is built from a list of measured and predicted phases of these elements, in the same method. Most of those were relaxed by a learned potential and then loosely by DFT, which in a few left the potential's cell as it was.", "The energies of the metals with a U, and of O₂, F₂ and Cl₂, each have a shift that is fitted to measured formation enthalpies.", "A label such as Cs1 counts that element's sites, in the structure's order.", "The formation energy is relative to bcc Cs, bcc Rb, Np's fitted energy and O₂'s fitted energy.", "Our list of phases has no other structure of this formula, so none was compared.", "The moments on neptunium are the spins alone, without the orbital moment, which opposes the spin and is usually as large or larger. The real moments on neptunium, and their order, may be quite different, or they may vanish.", "Neptunium has no stable isotope, so this crystal is radioactive.", "The formation energy isn't corrected for spin–orbit coupling.", "In our tests on NpO₂ and PuO₂, the gap in r²SCAN+U was 0.9 to 1.4 eV too narrow (against the measured gaps in McCleskey et al., J. Appl. Phys. 113, 013515, 2013).", "With spin–orbit coupling a gap in r²SCAN+U is usually too narrow, so it needn't be nearer the real one than the gap without.", "r²SCAN+U can choose the wrong magnetic order, or give one to a crystal that really has none.", "With a U, an order of the f orbitals can distort a crystal far more than it really does."], "caution": "Some of these results are doubtful; see the notes after them.", "structure": {"cell": {"a": 6.166, "b": 6.17, "c": 12.233, "alpha": 89.87, "beta": 75.53, "gamma": 89.97}, "sites": [["Cs", "2i", 0.0585, 0.2505, 0.3823], ["Cs", "2i", 0.4408, 0.2497, 0.6194], ["Rb", "2i", 0.2498, 0.2498, 0.0001], ["Np", "2i", 0.1577, 0.7505, 0.1835], ["Np", "2i", 0.3403, 0.7496, 0.8202], ["O", "2i", 0.0737, 0.751, 0.3501], ["O", "2i", 0.0774, 0.4857, 0.8202], ["O", "2i", 0.0783, 0.0119, 0.8208], ["O", "2i", 0.2551, 0.7507, 0.9884], ["O", "2i", 0.3963, 0.987, 0.1798], ["O", "2i", 0.3973, 0.513, 0.1804], ["O", "2i", 0.4223, 0.748, 0.6594]], "relaxed_in": "r²SCAN+U (U = 1 eV on Np)", "before_relaxation": {"source": "a calculated one from the Alexandria database", "space_group": "I4/mmm", "cell": {"a": 4.353, "c": 24.119}, "sites": [["Cs", "4e", 0, 0, 0.1893], ["Rb", "2a", 0, 0, 0], ["Np", "4e", 0, 0, 0.4109], ["O", "2b", 0, 0, 0.5], ["O", "4e", 0, 0, 0.3298], ["O", "8g", 0, 0.5, 0.0888]]}}, "values": {"formation_energy_eV_per_atom": -2.743, "energy_above_hull_meV_per_atom": 34, "band_gap_eV": 1.73, "gap_is_direct": false, "least_direct_gap_eV": 1.87, "density_g_per_cm3": 6.91, "volume_Å3_per_atom": 18.78, "magnetic_order": "antiferromagnetic", "kind_of_order_is_decided_in_this_method": true, "net_moment_μB_per_formula_unit": 0.0, "band_gap_with_spin_orbit_eV": 1.5, "dimensions_of_bonding": 3, "is_polar": false, "nearest_neighbours_Å": {"Np–O": 1.9, "Rb–O": 3.04, "Cs–O": 3.1}, "neighbours": {"Cs1 and Cs2": "9 O at 3.10 to 3.30 Å", "Rb": "12 O at 3.04 to 3.09 Å [RbO₁₂ cuboctahedron]", "Np1": "6 O at 1.97 to 2.31 Å [NpO₆ octahedron, uneven bonds]", "Np2": "6 O (2 at 1.90 to 1.99 and 4 at 2.29 to 2.30 Å, the nearest two 180° apart) [NpO₆ octahedron, uneven bonds]", "O1 and O7": "1 Np at 1.90 to 1.97 Å and 5 Cs at 3.10 to 3.30 Å", "O2, O3, O5 and O6": "2 Np at 2.06 to 2.30 Å (178 to 179° apart), 2 Rb at 3.04 to 3.06 Å and 2 Cs at 3.22 to 3.25 Å", "O4": "2 Np at 1.99 and 2.31 Å (180° apart) and 4 Rb (2 at 3.08 and 2 at 3.09 Å)"}, "shortest_distances_of_other_pairs_Å": {"Rb–Np": 3.74, "Cs–Np": 3.86}, "lowest_mixture_of_other_formulas": [{"formula": "Cs2NpO4", "space_group": "I4/mmm", "share_of_atoms": 0.583, "formation_energy_eV_per_atom": -2.649, "structure_is_from": "the Materials Project"}, {"formula": "Rb2NpO4", "space_group": "I4/mmm", "share_of_atoms": 0.292, "formation_energy_eV_per_atom": -2.655, "structure_is_from": "the Materials Project"}, {"formula": "NpO2", "space_group": "Fm-3m", "share_of_atoms": 0.125, "formation_energy_eV_per_atom": -3.662, "structure_is_from": "the Materials Project"}], "energy_above_that_mixture_meV_per_atom": 34}, "notes_on_the_results": {"notes": ["The crystal's structure is within 0.1 Å of space group Cmcm.", "The crystal's relaxation began in space group I4/mmm with 12 atoms in the primitive cell, and didn't keep that symmetry.", "Through its 6 O, each Np shares corners with 5 Np (Np–O–Np 178 to 180°). That count leaves out Cs and Rb.", "Occupations of the f shells' natural orbitals, out of 1 for each spin, with U = 1 eV on Np: Np1, majority 1.00, 0.37 × 2, 0.35, 0.16, 0.14 × 2 and minority 0.26, 0.25, 0.22, 0.13 × 3, 0.00; Np2, majority 0.99, 0.98, 0.46, 0.19 × 2, 0.08, 0.07 and minority 0.30, 0.15 × 2, 0.07 × 2, 0.04, 0.00. These 5f orbitals are found without spin–orbit coupling, which would mix them, so the real states are combinations of them.", "The electrons with a U may settle in several states, and this is the lowest that a search found in this cell. The orbitals with a U have less symmetry than the starting structure, and the atoms were free to follow.", "The band gap is indirect, from the zone-boundary point k = (0.5, −0.5, 0) to Γ. The least direct gap lies at the zone-boundary point k = (0.5, −0.5, 0). Here k is in the reciprocal axes of the conventional cell."]}, "run_times": {"relaxation_and_ground_state": ["The learned potential PET-OMat, first guess at the structure, which DFT may not use (12 atoms): 8 s on 4 vCPUs (AMD EPYC).", "r²SCAN+U single point, 5 runs: from 29 s (12 atoms, 49 k-points, spin-polarised) to 92 s (24 atoms, 12 k-points, spin-polarised, light settings) on 4 vCPUs (Intel Xeon), summing to 4.7 min.", "r²SCAN+U single point, 14 runs (spin-polarised): from 25 s (12 atoms, 49 k-points) to 3.3 min (24 atoms, 64 k-points, light settings) on 16 vCPUs (Intel Xeon), summing to 19 min.", "r²SCAN+U search for the lowest filling of the orbitals, 2 runs (spin-polarised, light settings): 2.3 min (24 atoms, 9 k-points) and 3.1 min (12 atoms, 25 k-points) on 4 vCPUs (Intel Xeon).", "r²SCAN+U relaxation, 8 runs (spin-polarised): from 2.6 min (12 atoms, 200 k-points, 6 steps) to 49 min (24 atoms, 96 k-points, 6 steps) on 16 vCPUs (Intel Xeon), summing to 2.0 h.", "r²SCAN+U single point with band energies, 4 runs (24 atoms, spin-polarised): from 69 s (16 k-points, bands at 13 k-points) to 7.8 min (96 k-points, bands at 108 k-points) on 16 vCPUs (Intel Xeon), summing to 21 min.", "r²SCAN+U+SOC single point with band energies, 2 runs (24 atoms, 16 k-points): 10 min (bands at 13 k-points) and 2.8 h (with a search for the band edges over many further k-points) on 16 vCPUs (Intel Xeon).", "Together these used 91 vCPU-hours."]}}